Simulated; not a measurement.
{"material": "ZrO2 with Gd on 12.5% of the cation sites, Si on 6.25% of the cation sites and compensating vacancies on 3.12% of the O sites, stress-free", "wanted": "its permittivity, stiffness and piezoelectric constants", "series": ["Fluorite oxides with 4 Gd on cation sites, 2 Si on cation sites and 2 anion vacancies, in a cell of 32 formula units, stress-free: the host changes", "ZrO2 with 4 X on cation sites, 2 Si on cation sites and 2 anion vacancies, in a cell of 32 formula units, stress-free: the element X changes", "ZrO2 with 2n Gd on cation sites, n Si on cation sites and n anion vacancies, in a cell of 32 formula units, stress-free: the number n changes", "ZrO2 with 4 Gd on cation sites, 2 X on cation sites and 2 anion vacancies, in a cell of 32 formula units, stress-free: the element X changes"], "method": "Plane-wave PAW DFT in our DFT code, at 0 K, in a neutral periodic cell of 32 formula units, Zr26Gd4Si2O62, with a smooth cutoff centred at 570 eV (510 in HSE06). Structures were searched with the learned potential PET-MAD, and relaxed on the forces of r²SCAN+rVV10. The cations are in one fixed quasi-random arrangement. Vacancies and guest anions are on the lowest sites that a search of each stress-free phase found. The search for the tetragonal phase leans against forms in which Hf and Zr lose their eighth bond, so such a form can lie lower. The cell's edges are relaxed and its angles held, but for the monoclinic one. The 4f shell of Gd is held in the core. Values in r²SCAN, PBEsol, LDA and HSE06 are each relaxed again in that functional, on its own lattice. Gaps are between the last filled and the first empty level on four k-points that include Γ, after a search for lower electronic states. Optical permittivities and Born charges are by perturbation theory, on k-points that our DFT code refines. The ions' harmonic response, the stiffness and the Berry phases are by finite differences on the k-point (¼, ¼, ¼), and in HSE06 on those four points.", "definitions": "Permittivities are relative and at fixed strain, stiffnesses are at fixed field, and piezoelectric constants are the proper ones. All are those of one domain, with no part from moving walls, hopping defects or a change of phase. Axes 1, 2 and 3 are x, y and z, which lie along or near each cell's a, b and c. In the polar phase a is the long axis, and c points along the polarisation as counted from the fluorite structure. The tetragonal phase has a cell like the fluorite's, and its fourfold axis is that of its largest shift, which is usually a. d33f is along c, with the plane across it clamped. A mean is a third of the trace. The effective polar frequency is that at which one vibration with all the Born charges' strength would give the ions' part of the permittivity. The shifts are means along axis 3, for a field or a strain along it, and linearity is tested only there. Coordinations are Hoppe's effective ones.", "known_errors": ["Mean errors of r²SCAN+rVV10 against measurements at room temperature, with marks that were set beforehand: monoclinic and polar fluorites' static permittivity, 17% on 4 values (mark 25%); bulk yttria-stabilised zirconia's static permittivity, 21% on 4 values (mark 20%) and 44% on 1 change with doping, which misses; doped tetragonal and cubic films' static permittivity, 41% on 6 values (mark 25%), which misses; yttria-stabilised zirconia's optical permittivity, 9% on 1 value (mark 10%).", "For HfO2 and its alloys alone, the sizes were off by these amounts: static permittivity −31 to +145% (8 values).", "For ZrO2 and its alloys alone, the sizes were off by these amounts: static permittivity −11 to +27% (6 values); optical permittivity +9% (1 value).", "Laboratories differ by up to about half on these permittivities. Stiffnesses, piezoelectric constants, strained films and uncompensated vacancies weren't checked against measurements.", "Against denser k-meshes, in one or two doped cells, the semilocal permittivities, stiffnesses and e33 moved by 0.2% at most, and the shears' e by under 2%, but the one k-point splits tetragonal HfO2's two equal principal values by up to 6%.", "In 16 polar cells VASP, along our DFT code's patterns of shifts, differed on average by 2.9% in the ions' part of ε33, 3.7% in e33 and 0.6% in C33.", "In 3 doped hafnias, the standard deviation between two or three quasi-random arrangements was 0 to 2% in the monoclinic phase's mean static permittivity, 1 to 5% in the polar one's, 18 to 39% in the tetragonal one's and 7 to 43% in e33.", "In 5 doped zirconias, the standard deviation between two or three quasi-random arrangements was 0 to 1% in the monoclinic phase's mean static permittivity, 1 to 10% in the polar one's, 2 to 7% in the tetragonal one's and 3 to 32% in e33."], "doubts": ["Some of these results are doubtful; see the notes after them."], "phases": {"polar orthorhombic (Pca2₁)": {"mean_static_permittivity": {"r²SCAN+rVV10": 34.0, "r²SCAN": 30.8, "PBEsol": 35.9, "LDA": 29.4, "HSE06": 30.7}, "static_permittivity_11_22_33": {"r²SCAN+rVV10": [22.5, 28.4, 51.0], "r²SCAN": [23.3, 28.7, 40.5], "PBEsol": [23.8, 30.6, 53.3], "LDA": [22.1, 27.7, 38.5], "HSE06": [23.2, 28.1, 40.8]}, "mean_optical_permittivity": {"r²SCAN+rVV10": 4.79, "r²SCAN": 4.76, "PBEsol": 5.21, "LDA": 5.21, "HSE06": 4.44}, "e33_C_per_m2": {"r²SCAN+rVV10": -0.5, "r²SCAN": -0.84, "PBEsol": -0.5, "LDA": -0.68, "HSE06": -1.2}, "e31_C_per_m2": {"r²SCAN+rVV10": 1.57, "r²SCAN": -0.38, "PBEsol": 1.67, "LDA": 0.77, "HSE06": -1.1}, "e32_C_per_m2": {"r²SCAN+rVV10": -0.54, "r²SCAN": -0.93, "PBEsol": -0.53, "LDA": -0.42, "HSE06": -1.12}, "e15_C_per_m2": {"r²SCAN+rVV10": 0.16, "r²SCAN": 0.08, "PBEsol": 0.16, "LDA": 0.21, "HSE06": 0.0}, "e24_C_per_m2": {"r²SCAN+rVV10": 0.86, "r²SCAN": 0.75, "PBEsol": 0.96, "LDA": 0.74, "HSE06": 0.66}, "d33_pm_per_V": {"r²SCAN+rVV10": -3.0, "r²SCAN": -2.1, "PBEsol": -3.6, "LDA": -2.1, "HSE06": -2.7}, "d31_pm_per_V": {"r²SCAN+rVV10": 8.6, "r²SCAN": 0.4, "PBEsol": 10.0, "LDA": 4.1, "HSE06": -2.4}, "d32_pm_per_V": {"r²SCAN+rVV10": -3.3, "r²SCAN": -2.1, "PBEsol": -3.6, "LDA": -1.7, "HSE06": -1.6}, "d15_pm_per_V": {"r²SCAN+rVV10": 3.1, "r²SCAN": 1.6, "PBEsol": 3.1, "LDA": 4.9, "HSE06": 0.2}, "d24_pm_per_V": {"r²SCAN+rVV10": 15.8, "r²SCAN": 13.5, "PBEsol": 19.5, "LDA": 13.0, "HSE06": 11.4}, "d33f_pm_per_V": {"r²SCAN+rVV10": -1.59, "r²SCAN": -2.67, "PBEsol": -1.75, "LDA": -1.67, "HSE06": -3.85}, "C11_C22_C33_GPa": {"r²SCAN+rVV10": [290, 355, 342], "r²SCAN": [291, 348, 337], "PBEsol": [279, 342, 329], "LDA": [325, 368, 345], "HSE06": [277, 352, 337]}, "C23_C13_C12_GPa": {"r²SCAN+rVV10": [119, 103, 122], "r²SCAN": [115, 98, 115], "PBEsol": [116, 101, 118], "LDA": [124, 113, 132], "HSE06": [110, 85, 106]}, "C44_C55_C66_GPa": {"r²SCAN+rVV10": [58, 58, 84], "r²SCAN": [57, 55, 83], "PBEsol": [53, 55, 81], "LDA": [58, 58, 79], "HSE06": [59, 54, 82]}, "Hill_bulk_and_shear_moduli_GPa": {"r²SCAN+rVV10": [185, 79], "r²SCAN": [180, 78], "PBEsol": [179, 75], "LDA": [196, 79], "HSE06": [172, 79]}, "gap_eV": {"r²SCAN+rVV10": 4.25, "r²SCAN": 4.26, "PBEsol": 3.78, "LDA": 3.8, "HSE06": 5.42}, "lattice_constants_A": {"r²SCAN+rVV10": [5.26, 5.106, 5.128], "r²SCAN": [5.279, 5.117, 5.142], "PBEsol": [5.246, 5.095, 5.117], "LDA": [5.19, 5.058, 5.077], "HSE06": [5.267, 5.104, 5.131]}, "what_explains_them_in_r²SCAN+rVV10": {"volume_per_cation_site_A3": 34.43, "density_g_per_cm3": 6.102, "by_element": {"Gd": {"coordination": 6.9, "bond_A": 2.322, "bader_charge_e": 2.22, "mean_born_charge_e": 4.05, "shift_against_O_pm_per_MV_per_cm": 2.26, "shift_against_O_pm_per_percent_of_strain": -1.49}, "Zr": {"coordination": 6.3, "bond_A": 2.133, "bader_charge_e": 2.68, "mean_born_charge_e": 5.3, "shift_against_O_pm_per_MV_per_cm": 1.95, "shift_against_O_pm_per_percent_of_strain": -0.37}, "Si": {"coordination": 4.3, "bond_A": 1.707, "bader_charge_e": 3.29, "mean_born_charge_e": 3.89, "shift_against_O_pm_per_MV_per_cm": 1.42, "shift_against_O_pm_per_percent_of_strain": -0.98}, "O": {"coordination": 3.0, "bond_A": 2.086, "bader_charge_e": -1.37, "mean_born_charge_e": -2.61}}, "largest_shear_stress_that_the_held_shape_leaves_GPa": 2.0, "anions'_mean_polar_shift_A": 0.228, "vacancies'_and_guest_anions'_sites": [{"what": "anion vacancy", "bonded_sites": ["Si", "Zr", "Zr"], "nearest_dopant_A": 2.2, "nearest_vacancy_A": 3.0}, {"what": "anion vacancy", "bonded_sites": ["Si", "Si", "Zr"], "nearest_dopant_A": 2.0, "nearest_vacancy_A": 3.0}], "effective_polar_frequency_per_cm": 243, "ions'_part_of_the_permittivity_33": {"linear": 46.2, "between fields of ±1 MV/cm": 41.7}, "with_the_ions_clamped": {"e33_C_per_m2": 0.48, "C33_GPa": 416}, "ions'_part_of_e33_C_per_m2": {"linear": -0.98, "between strains of ±0.5%": -0.99}}}, "tetragonal (P4₂/nmc)": {"mean_static_permittivity": {"r²SCAN+rVV10": 30.6, "r²SCAN": 32.9, "PBEsol": 33.2, "LDA": 30.6, "HSE06": 32.4}, "static_permittivity's_principal_values": {"r²SCAN+rVV10": [25.0, 32.6, 34.3], "r²SCAN": [25.2, 35.7, 38.0], "PBEsol": [26.2, 36.0, 37.3], "LDA": [26.0, 32.7, 33.2], "HSE06": [23.7, 33.3, 40.2]}, "mean_optical_permittivity": {"r²SCAN+rVV10": 4.85, "r²SCAN": 4.83, "PBEsol": 5.28, "LDA": 5.27, "HSE06": 4.5}, "Hill_bulk_and_shear_moduli_GPa": {"r²SCAN+rVV10": [203, 55]}, "gap_eV": {"r²SCAN+rVV10": 4.19, "r²SCAN": 4.17, "PBEsol": 3.7, "LDA": 3.74, "HSE06": 5.31}, "lattice_constants_A": {"r²SCAN+rVV10": [5.158, 5.155, 5.102], "r²SCAN": [5.171, 5.17, 5.115], "PBEsol": [5.145, 5.14, 5.09], "LDA": [5.103, 5.094, 5.049], "HSE06": [5.15, 5.165, 5.102]}, "share_of_Hf_and_Zr_with_eight_bonds_of_those_that_vacancies_allow": {"r²SCAN+rVV10": 0.62, "r²SCAN": 0.56, "PBEsol": 0.67, "LDA": 0.77, "HSE06": 0.56}, "what_explains_them_in_r²SCAN+rVV10": {"volume_per_cation_site_A3": 33.92, "density_g_per_cm3": 6.194, "by_element": {"Gd": {"coordination": 7.4, "bond_A": 2.334, "bader_charge_e": 2.22, "mean_born_charge_e": 4.05, "shift_against_O_pm_per_MV_per_cm": 0.79}, "Zr": {"coordination": 6.5, "bond_A": 2.146, "bader_charge_e": 2.69, "mean_born_charge_e": 5.35, "shift_against_O_pm_per_MV_per_cm": 1.23}, "Si": {"coordination": 4.0, "bond_A": 1.658, "bader_charge_e": 3.31, "mean_born_charge_e": 3.8, "shift_against_O_pm_per_MV_per_cm": 0.45}, "O": {"coordination": 3.1, "bond_A": 2.098, "bader_charge_e": -1.38, "mean_born_charge_e": -2.63}}, "largest_shear_stress_that_the_held_shape_leaves_GPa": 1.6, "anions'_mean_tetragonal_shift_along_a_b_c_A": [0.16, 0.18, 0.0], "vacancies'_and_guest_anions'_sites": [{"what": "anion vacancy", "bonded_sites": ["Gd", "Zr", "Zr", "Zr"], "nearest_dopant_A": 2.1, "nearest_vacancy_A": 6.1}, {"what": "anion vacancy", "bonded_sites": ["Zr", "Zr", "Zr", "Zr"], "nearest_dopant_A": 4.0, "nearest_vacancy_A": 6.1}], "effective_polar_frequency_per_cm": 259, "ions'_part_of_the_permittivity_33": {"linear": 28.0, "between fields of ±1 MV/cm": 28.1}}}, "monoclinic (P2₁/c)": {"mean_static_permittivity": {"r²SCAN+rVV10": 19.5, "r²SCAN": 19.9, "PBEsol": 20.4, "LDA": 20.4, "HSE06": 19.3}, "static_permittivity's_principal_values": {"r²SCAN+rVV10": [17.2, 19.4, 21.9], "r²SCAN": [17.6, 19.6, 22.3], "PBEsol": [17.9, 20.4, 22.8], "LDA": [17.1, 19.8, 24.1], "HSE06": [17.3, 19.1, 21.5]}, "mean_optical_permittivity": {"r²SCAN+rVV10": 4.61, "r²SCAN": 4.58, "PBEsol": 4.99, "LDA": 5.0, "HSE06": 4.27}, "Hill_bulk_and_shear_moduli_GPa": {"r²SCAN+rVV10": [167, 76]}, "gap_eV": {"r²SCAN+rVV10": 4.15, "r²SCAN": 4.17, "PBEsol": 3.68, "LDA": 3.67, "HSE06": 5.31}, "lattice_constants_A": {"r²SCAN+rVV10": [5.34, 5.216, 5.195], "r²SCAN": [5.361, 5.235, 5.209], "PBEsol": [5.331, 5.211, 5.19], "LDA": [5.281, 5.166, 5.146], "HSE06": [5.35, 5.231, 5.198]}, "what_explains_them_in_r²SCAN+rVV10": {"angles_deg": [90.0, 90.0, 99.0], "volume_per_cation_site_A3": 35.72, "density_g_per_cm3": 5.881, "by_element": {"Gd": {"coordination": 6.2, "bond_A": 2.296, "bader_charge_e": 2.21, "mean_born_charge_e": 4.01, "shift_against_O_pm_per_MV_per_cm": 0.77}, "Zr": {"coordination": 6.4, "bond_A": 2.131, "bader_charge_e": 2.68, "mean_born_charge_e": 5.2, "shift_against_O_pm_per_MV_per_cm": 0.62}, "Si": {"coordination": 4.0, "bond_A": 1.665, "bader_charge_e": 3.3, "mean_born_charge_e": 3.85, "shift_against_O_pm_per_MV_per_cm": 0.27}, "O": {"coordination": 3.0, "bond_A": 2.081, "bader_charge_e": -1.37, "mean_born_charge_e": -2.56}}, "largest_shear_stress_that_the_held_shape_leaves_GPa": 3.8, "vacancies'_and_guest_anions'_sites": [{"what": "anion vacancy", "bonded_sites": ["Si", "Zr", "Zr"], "nearest_dopant_A": 2.1, "nearest_vacancy_A": 8.6}, {"what": "anion vacancy", "bonded_sites": ["Gd", "Zr", "Zr"], "nearest_dopant_A": 2.2, "nearest_vacancy_A": 8.6}], "effective_polar_frequency_per_cm": 331, "ions'_part_of_the_permittivity_33": {"linear": 14.8, "between fields of ±1 MV/cm": 14.9}}}}, "changes": {"from": "ZrO2, stress-free", "the polar phase's mean static permittivity": {"r²SCAN+rVV10": 9.0, "r²SCAN": 5.0, "PBEsol": 9.5, "LDA": 4.9, "HSE06": 5.9, "methods_agree_on_the_sign": "yes"}, "the polar phase's e33, in C/m²": {"r²SCAN+rVV10": 1.16, "r²SCAN": 0.64, "PBEsol": 1.06, "LDA": 1.1, "HSE06": 0.21, "methods_agree_on_the_sign": "yes"}, "the polar phase's d33 with its plane clamped, in pm/V": {"r²SCAN+rVV10": 2.84, "r²SCAN": 1.23, "PBEsol": 2.54, "LDA": 3.09, "HSE06": -0.29, "methods_agree_on_the_sign": "no"}, "the tetragonal phase's mean static permittivity": {"r²SCAN+rVV10": -18.1, "r²SCAN": -23.9, "PBEsol": -18.3, "LDA": -9.6, "HSE06": -19.9, "methods_agree_on_the_sign": "yes"}, "the monoclinic phase's mean static permittivity": {"r²SCAN+rVV10": -0.3, "r²SCAN": -0.2, "PBEsol": -0.2, "LDA": 0.9, "HSE06": 0.1, "methods_agree_on_the_sign": "no"}}, "r²SCAN+rVV10_structure_of_the_polar_phase": {"cell_A": [[10.52, 0.0, 0.0], [0.0, 10.212, 0.0], [0.0, 0.0, 10.256]], "fractional_positions": {"Gd": "0.9889 0.9963 0.9980; 0.4983 0.5087 0.4997; 0.5086 0.2550 0.2477; 0.2595 0.5002 0.7529", "Zr": "0.9868 0.9946 0.5003; 0.9947 0.7528 0.7509; 0.0072 0.7593 0.2604; 0.9984 0.4929 0.0057; 0.0050 0.4851 0.4893; 0.0181 0.2547 0.7430; 0.0188 0.2512 0.2476; 0.7645 0.9989 0.7424; 0.7643 0.9967 0.2448; 0.7390 0.7568 0.0027; 0.7247 0.7794 0.4941; 0.7651 0.4880 0.2554; 0.7340 0.2629 0.0025; 0.7376 0.2606 0.4978; 0.4787 0.9913 0.9955; 0.4843 0.9977 0.5077; 0.5126 0.7586 0.2443; 0.4870 0.4969 0.9993; 0.5162 0.2632 0.7521; 0.2611 0.9868 0.7555; 0.2675 0.9882 0.2583; 0.2200 0.7576 0.0040; 0.2298 0.7556 0.5032; 0.2617 0.4962 0.2473; 0.2405 0.2593 0.0020; 0.2477 0.2554 0.4998", "Si": "0.7720 0.4474 0.7563; 0.5075 0.7515 0.7408", "O": "0.8495 0.8551 0.8677; 0.8788 0.8528 0.6166; 0.8599 0.8664 0.3737; 0.8763 0.8463 0.1273; 0.8237 0.5983 0.7791; 0.9075 0.6064 0.3567; 0.8278 0.5952 0.0715; 0.8621 0.3580 0.8633; 0.8878 0.3881 0.6301; 0.8751 0.3567 0.3759; 0.8873 0.3613 0.1256; 0.9307 0.0920 0.8060; 0.8291 0.1036 0.5747; 0.9374 0.0887 0.3219; 0.8187 0.1056 0.0828; 0.5964 0.8387 0.8464; 0.6453 0.9267 0.6017; 0.6120 0.8890 0.3657; 0.6349 0.9004 0.1077; 0.5924 0.6819 0.6214; 0.6634 0.6457 0.3521; 0.5791 0.6572 0.0774; 0.6334 0.4151 0.8673; 0.6624 0.3988 0.6410; 0.6335 0.3915 0.3747; 0.6371 0.4013 0.1193; 0.6831 0.1577 0.8221; 0.5673 0.1732 0.5701; 0.6877 0.1483 0.3340; 0.5711 0.1610 0.0514; 0.3411 0.8748 0.8983; 0.4063 0.8495 0.6572; 0.3621 0.8516 0.3914; 0.3848 0.8591 0.1347; 0.4428 0.6283 0.8216; 0.3209 0.6073 0.5753; 0.4180 0.6029 0.3056; 0.3193 0.5972 0.0580; 0.3807 0.3609 0.8775; 0.3899 0.3510 0.6259; 0.3580 0.3684 0.3741; 0.3778 0.3711 0.1189; 0.4342 0.0920 0.8208; 0.3182 0.0809 0.5791; 0.4271 0.0796 0.3371; 0.3292 0.0975 0.0858; 0.1087 0.8723 0.8654; 0.1300 0.8834 0.6275; 0.1118 0.8897 0.3770; 0.1358 0.8831 0.1331; 0.1057 0.6273 0.8705; 0.0585 0.6409 0.6003; 0.1585 0.6410 0.3550; 0.0737 0.6409 0.1153; 0.1082 0.3744 0.8781; 0.1386 0.3818 0.6155; 0.1186 0.3858 0.3666; 0.1361 0.3966 0.1200; 0.1803 0.1476 0.8321; 0.0756 0.1535 0.5727; 0.1853 0.1534 0.3282; 0.0836 0.1649 0.0831"}}, "notes_on_the_results": {"doubts": ["In every method the polar cell lies 25 to 30% of the way from the pure phase to the tetragonal phase, so its piezoelectric constants can be far from an undistorted one's.", "The methods disagree widely on the polar phase's e33, in C/m²: from -1.2 to -0.5.", "In every method the tetragonal cell has distorted with the cell's own period, and only 56 to 77% of the Hf and Zr that could have eight bonds keep them. That can halve its permittivity."]}, "run_times": ["one phase's search with PET-MAD, and its r²SCAN+rVV10 relaxations in our DFT code, 6 runs (94 atoms): 1,269 to 8,345 s each on 8 vCPUs (AMD EPYC, Intel Xeon).", "r²SCAN+rVV10 relaxations and responses to fields and strains, for 3 phases, in our DFT code (94 atoms): 3,983 s on 16 vCPUs (AMD EPYC).", "the phases relaxed again in r²SCAN, in our DFT code, with steps from PET-MAD (94 atoms): 239 s on 8 vCPUs (AMD EPYC).", "r²SCAN relaxations and responses to fields and strains, for 3 phases, in our DFT code (94 atoms): 2,269 s on 16 vCPUs (AMD EPYC).", "the phases relaxed again in PBEsol, in our DFT code, with steps from PET-MAD (94 atoms): 138 s on 8 vCPUs (AMD EPYC).", "PBEsol relaxations and responses to fields and strains, for 3 phases, in our DFT code (94 atoms): 1,430 s on 16 vCPUs (AMD EPYC).", "the phases relaxed again in LDA, in our DFT code, with steps from PET-MAD (94 atoms): 185 s on 8 vCPUs (AMD EPYC).", "LDA relaxations and responses to fields and strains, for 3 phases, in our DFT code (94 atoms): 1,237 s on 16 vCPUs (AMD EPYC).", "HSE06 relaxations and responses to fields and strains, for 3 phases, in our DFT code (94 atoms): 377 s on one H200."]}